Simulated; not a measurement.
{"formula": "Al0.25Pd0.75F3", "space_group": "R-3c", "property": "random alloy", "of": {"alloy": "Al1-xPdxF3", "x": 0.75}, "method": {"name": "r²SCAN on a special quasirandom cell of 64 atoms, at 0 K and without the entropy of mixing; the gap is HSE06's without spin–orbit coupling, from that cell's highest filled level to its lowest empty one", "program": "The DFT code, and icet 4.0 for the arrangement", "known_error": "In our one test on a magnet of a 4d or 5d metal HSE06's gap was about 2 eV wider than the measured one, and in 44 magnetic insulators of 3d metals it missed by 0.7 eV on average."}, "notes": ["Those differ slightly, which adds to the error of any difference between the runs, and can by itself fail a check.", "The gap is that of one small arrangement, whose outermost levels may lie on a few atoms, so it can differ in a larger cell.", "Without a U, r²SCAN's gap in a compound with moments on an open d shell can be several times too narrow, or missing.", "HSE06 can hold up the moments of an open d shell, and open a false gap in a compound that is really a metal, or make a real gap far too wide.", "r²SCAN can choose the wrong magnetic order for an end member, or give one to a crystal that really has none.", "The cell holds only 4 Al atoms, so it is a rough stand-in for a random alloy.", "The distances are means over each shared site's 6 nearest atoms.", "The formation energy is relative to fcc Al, fcc Pd (ferromagnetic in r²SCAN, unlike the real metal; the moments lower that metal by about 10 meV per Pd atom) and F₂ molecules."], "structure": {"cell": {"a": 4.975, "c": 13.716}, "sites": [[{"Al": 0.25, "Pd": 0.75}, "6b", 0, 0, 0], ["F", "18e", 0.3571, 0, 0.25]], "relaxed_in": "r²SCAN", "starting_structure": "one between the relaxed AlF3 and PdF3, both begun in the structure of AlF3, which is a measured one from the Crystallography Open Database"}, "values": {"band_gap_eV": 1.21, "mixing_energy_meV_per_atom": 27.8, "interaction_parameter_eV_per_shared_site": 0.592, "formation_energy_eV_per_atom": -2.037, "net_spin_moment_μB_per_atom": 0.19, "mean_sizes_of_spin_moments_in_atomic_spheres_μB": {"Pd": 0.69, "F": 0.05}, "density_g_per_cm3": 4.87, "volume_Å3_per_atom": 12.25, "volume_above_vegards_law_percent": -0.8, "mean_nearest_neighbour_distances_Å": {"Al–F": 1.82, "Pd–F": 2.02}}, "ground_state": {"method": "r²SCAN", "program": "dft", "energy_above_hull_meV_per_atom": 43}, "notes_on_the_results": {"notes": ["Among measured and predicted phases the hull is of PdF3 (R-3) and AlF3 (R-3c), and lies 15 meV per atom below the end members in this structure, from which the mixing energy is taken.", "The cell's spins were started in the ferromagnetic order that was found for PdF3. No other start was tried, so a lower state may exist, and a real alloy's spins may be disordered. The mixing energy is taken from each end member's own lowest state, which for AlF3 has no moments.", "The structure is the supercell's average, in AlF3's symmetry, and the atoms lie up to 0.31 Å from its sites. A learned potential took the relaxation's first steps, and DFT finished it."]}, "run_times": {"this_property": ["r²SCAN single point, 9 runs: from 5 s (8 atoms, 5×5×5 k-mesh, spin-polarised) to 14 s (16 atoms, 100 k-points, spin-polarised, light settings) on 4 vCPUs (AMD EPYC), summing to 75 s.", "r²SCAN single point, 9 runs (spin-polarised): from 8 s (16 atoms, 100 k-points, light settings) to 6.8 min (64 atoms, 5×5×5 k-mesh) on 16 vCPUs (AMD EPYC), summing to 9.2 min.", "r²SCAN relaxation, 3 runs (8 atoms): from 5 s (5×5×5 k-mesh, 6 steps) to 15 s (162 k-points, spin-polarised, 7 steps) on 4 vCPUs (AMD EPYC), summing to 31 s.", "r²SCAN relaxation, 6 runs (spin-polarised): from 12 s (8 atoms, 432 k-points, 7 steps) to 5.9 min (64 atoms, 60 k-points, 5 steps) on 16 vCPUs (AMD EPYC), summing to 8.5 min.", "r²SCAN single point with band energies, 2 runs (8 atoms, 5×5×5 k-mesh): 4 s (bands at 3 k-points) and 5 s (bands at 101 k-points) on 4 vCPUs (AMD EPYC).", "r²SCAN single point with band energies, 8 runs (spin-polarised): from 8 s (8 atoms, 1,024 k-points, bands at 22 k-points) to 10 min (64 atoms, 5×5×5 k-mesh, bands at 84 k-points) on 16 vCPUs (AMD EPYC), summing to 29 min.", "The learned potential PET-MAD, first guess at the structure, which DFT may not use (8 atoms): 9 s on 4 vCPUs (Intel Xeon).", "r²SCAN single point (8 atoms, 200 k-points, spin-polarised, light settings): 21 s on 4 vCPUs (AMD EPYC).", "The learned potential PET-OMat, relaxations of the shaken end members, with the choice of their supercell (64 atoms): 39 s on 4 vCPUs (AMD EPYC).", "icet and the learned potential PET-OMat, search for a special quasirandom structure, and its relaxation to start DFT from (64 atoms): 51 s on 4 vCPUs (AMD EPYC).", "r²SCAN relaxation, unconverged, 3 runs (64 atoms, 60 k-points, spin-polarised, 6 steps): 7.2 to 11 min each on 16 vCPUs (AMD EPYC), summing to 27 min.", "HSE06 single point with band energies (64 atoms, 8 k-points, bands at 4 k-points, spin-polarised): 4.7 min on 32 vCPUs (AMD EPYC).", "Together these used 23 vCPU-hours.", "Its runs, timed or not, include those on its pure end members."]}}